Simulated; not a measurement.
{"formula": "Cu2Si0.5Ge0.5Se3", "space_group": "Cc", "property": "random alloy", "of": {"alloy": "Cu2Si1-xGexSe3", "x": 0.5}, "method": {"name": "r²SCAN on a special quasirandom cell of 96 atoms, at 0 K and without the entropy of mixing; the gap is HSE06's without spin–orbit coupling, self-consistent on one k-point, plus what a dense mesh adds in the end members, and with degenerate band edges averaged", "program": "The DFT code, and icet 4.0 for the arrangement", "known_error": "In our tests on 80 compounds of Cu or Ag, HSE06 missed the measured gap by 0.35 eV on average, and was usually too narrow; in 15 alloys, mostly of tetrahedral semiconductors, its bowing was 0.2 eV off on average."}, "notes": ["In our tests two codes' mixing energies differed by up to 1.3 meV per atom, which here would be 0.03 eV in the interaction parameter.", "The distances are means over each shared site's 4 nearest atoms.", "Coordinates of k are in the reciprocal axes of the conventional cell."], "values": {"band_gap_eV": 0.82, "band_gap_with_spin_orbit_eV": null, "gap_type": "direct", "valence_top_at": "Γ", "conduction_bottom_at": "Γ", "gaps_to_the_conduction_edge_at_other_points_eV": {"zone-boundary point k = (0, 1, 0)": 1.14}, "bowing_at_this_x_eV": 0.45, "end_members_gaps_in_this_structure_eV": {"Cu2SiSe3": 1.4, "Cu2GeSe3": 0.46}, "mixing_energy_meV_per_atom": 0.4, "interaction_parameter_eV_per_shared_site": 0.009, "formation_energy_eV_per_atom": -0.324, "density_g_per_cm3": 5.43, "volume_Å3_per_atom": 21.11, "volume_above_vegards_law_percent": 0.0, "mean_nearest_neighbour_distances_Å": {"Si–Se": 2.33, "Ge–Se": 2.43}}, "structure": {"cell": {"a": 6.732, "b": 11.773, "c": 6.756, "beta": 108.87}, "sites": [["Cu", "4a", 0, 0.0853, 0], ["Cu", "4a", 0.0105, 0.2534, 0.5022], [{"Si": 0.5, "Ge": 0.5}, "4a", 0.0245, 0.414, 0.0213], ["Se", "4a", 0.388, 0.4151, 0.125], ["Se", "4a", 0.3837, 0.0817, 0.1374], ["Se", "4a", 0.3866, 0.2458, 0.6289]], "relaxed_in": "r²SCAN", "starting_structure": "one between the relaxed Cu2SiSe3 and Cu2GeSe3, both begun in the structure of Cu2SiSe3, which is a calculated one from the Materials Project"}, "ground_state": {"method": "r²SCAN", "program": "dft", "energy_above_hull_meV_per_atom": 19}, "notes_on_the_results": {"notes": ["The gap with spin–orbit coupling has no value, since an end member's gap in r²SCAN is too narrow for the coupling's change to be told. Taken as it stands, the coupling's change of −0.01 eV would give 0.81 eV.", "Among measured and predicted phases the hull is of Cu3GeSe4 (I-42m), Cu3SiSe4 (I-42m), SiSe2 (P2_1/c) and Ge, and lies 19 meV per atom below the end members in this structure, from which the mixing energy is taken.", "The structure is the supercell's average, in Cu2SiSe3's symmetry, and the atoms lie up to 0.10 Å from its sites. A learned potential took the relaxation's first steps, and DFT finished it.", "The formation energy is relative to fcc Cu, diamond Ge, diamond Si and trigonal Se.", "The SiSe₂ on the hull lies 9 meV per atom below a measured form, which is in space group Ibam (COD 2107125)."]}, "run_times": {"this_property": ["r²SCAN single point, 3 runs (12 atoms): from 42 s (180 k-points) to 62 s (192 k-points) on 4 vCPUs (Intel Xeon), summing to 2.5 min.", "r²SCAN relaxation (12 atoms, 80 k-points, 4 steps): 22 s on 4 vCPUs (AMD EPYC 9R45).", "r²SCAN single point with band energies, 2 runs (12 atoms, 96 k-points): 18 s (bands at 5 k-points) and 78 s (bands at 150 k-points) on 4 vCPUs.", "The learned potential PET-MAD, first guess at the structure, which DFT may not use (12 atoms): 15 s on 4 vCPUs (Intel Xeon).", "r²SCAN single point, 6 runs (12 atoms): from 13 s (60 k-points, light settings) to 53 s (180 k-points) on 4 vCPUs (AMD EPYC), summing to 3.1 min.", "r²SCAN single point, 2 runs (12 atoms): 17 s (192 k-points) and 28 s (360 k-points) on 16 vCPUs (AMD EPYC).", "r²SCAN relaxation, 2 runs (5 steps): 16 s (12 atoms, 80 k-points) and 3.0 min (96 atoms, 2×2×2 k-mesh) on 16 vCPUs (AMD EPYC).", "r²SCAN single point with band energies, 5 runs: from 18 s (12 atoms, 192 k-points, bands at 15 k-points) to 43 s (96 atoms, 1 k-point, bands at 3 k-points) on 16 vCPUs (AMD EPYC), summing to 2.4 min.", "r²SCAN single point with band energies, 2 runs (12 atoms, 8 k-points, bands at 5 k-points): 12 to 13 s each on 4 vCPUs (AMD EPYC).", "The learned potential PET-MAD, relaxations of the shaken end members, with the choice of their supercell (96 atoms): 37 s on 4 vCPUs (Intel Xeon).", "HSE06 single point with band energies, 4 runs (12 atoms, bands at 5 k-points): from 30 s (8 k-points) to 63 s (4×4×4 k-mesh) on 16 vCPUs (AMD EPYC), summing to 3.0 min.", "icet and the learned potential PET-MAD, search for a special quasirandom structure, and its relaxation to start DFT from (96 atoms): 54 s on 4 vCPUs (AMD EPYC).", "r²SCAN+SOC single point with band energies, 2 runs (12 atoms, 8 k-points, bands at 5 k-points): 34 to 40 s each on 4 vCPUs (AMD EPYC).", "HSE06 single point with unfolded bands (96 atoms, 1 k-point, bands at 3 k-points): 36 min on 32 vCPUs (AMD EPYC).", "Together these used 23 vCPU-hours.", "Its runs, timed or not, include those on its pure end members."]}}